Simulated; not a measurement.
{"material": "amorphous SiO₂/largely crystalline HfO₂ with an oxide layer of 75% Tb and 25% Pr", "family": "dipole layers between amorphous silica and largely crystalline hafnia", "design": {"dopant": "Pr", "codopant": "Tb", "share": 75}, "added_cations_1e14_per_cm2": {"Pr": 1.81, "Tb": 5.44}, "method": "Learned potentials made this structure. NEP89 quenched the two films, and PET-MAD relaxed them, and then, with every mass set to 25 u, melted the middle of the stack at 5000 K, held it at 3200 K for 4.5 ps, cooled it to 1400 K in 9 ps and then to 100 K, and relaxed it. r²SCAN in our DFT code at 500 eV (PAW, Γ point, dipole correction) then relaxed it for up to 12 steps, towards 0.12 eV/Å. Atoms tagged 0 stayed where the potentials put them, and those tagged 2 moved as one body. The undoped stacks' and crystalline oxides' values were calculated beforehand in our DFT code, with the same PAW files. A threshold shift is the vacuum step of a blank, which is the same stack with a layer of HfO₂, less this stack's. The learned potential is poor for open 4f shells, so it melted La in place of Pr, and only the DFT relaxation tells the two apart. There Pr is trivalent, with its 4f electrons held in the core, so their levels are left out of the gap. The learned potential is poor for open 4f shells, so it melted Y in place of Tb, and only the DFT relaxation tells the two apart. There Tb is trivalent, with its 4f electrons held in the core, so their levels are left out of the gap.", "check_against_measurements": "This method missed its check: for six elements, differences between mean shifts were 0.32 V off, where 0.25 was allowed and predicting no change gives 0.44. That supports a large change's direction, and not its size. The other quantities are unchecked. No measured shift was compared for Pr. No measured shift was compared for Tb.", "limits": "There is no silicon channel, gate metal or fixed charge, and the layer was put at the interface by hand. The potentials have no explicit long-range electrostatics. PET-MAD's energies favour large dipoles more than r²SCAN's do, so it probably exaggerates differences between layers. The slab's free faces can set its gap. The melt's height is fixed by an assumed volume for each oxide, which the added thickness mostly repeats.", "note": "This is one small glass. Its step scatters from glass to glass by 0.6 to 1.2 V, depending on the layer, so only the mean of many is a prediction. A state's shares are as our DFT code divides it among the atoms, and another division would give other shares.", "caution": "Some of these results are doubtful; see the notes after them.", "zero_of_the_shifts": "The blank only adds HfO₂ to HfO₂, which should shift nothing, yet its vacuum step lies 0.26 ± 0.05 V from that of the stack with no layer, for an unknown cause. So the zero of these shifts is unsure by about that much, and those from the blank were mostly more negative than the measured ones.", "threshold_shift_of_all_cells_V": {"mean": -0.464, "standard_error": 0.074, "cells": 128, "mean_from_the_stack_with_no_layer": -0.199}, "r2SCAN": {"vacuum_step_hafnia_less_silica_eV": -0.26, "slab_gap_eV": 3.875, "highest_filled_state_shares": {"O": 0.95, "Si": 0.0, "Hf": 0.04, "Tb": 0.0, "Pr": 0.0}, "lowest_empty_state_shares": {"O": 0.61, "Si": 0.17, "Hf": 0.03, "Tb": 0.1, "Pr": 0.09}, "threshold_shift_V": -2.126, "largest_force_left_eV_per_angstrom": 0.115, "dopants": {"Pr": {"effective_coordination_number": 5.2, "oxygen_bond_angstrom": 2.399, "share_of_its_oxygens_on_Si": 0.27, "share_of_its_oxygens_on_Hf": 0.64}, "Tb": {"effective_coordination_number": 4.83, "oxygen_bond_angstrom": 2.251, "share_of_its_oxygens_on_Si": 0.38, "share_of_its_oxygens_on_Hf": 0.58}}, "Si_O_Si_bridges": 44, "oxygens_on_one_Si": 8, "O_O_bonds": 0}, "structure_from_the_learned_potentials": {"cell_angstrom": [10.5, 10.5, 30.0], "elements": "O Si Si Si O O O Si O O O Si Si O Si O Si Si Si O Si O O Si O O O Si Si O O O O O Si O O Si O O Si O O O O Si O O Si O O O O Si O Si O O O Si Si O O Si O O O O O O O O Hf O O Hf O O O O Hf O O Hf Hf O Hf O O O Hf O Hf O O O O O Hf O Hf O O O Hf O O Hf O O Hf Hf O O Hf O O O O Hf Hf O O O O Hf O Hf O O Hf O O O Hf O O O Hf O Hf O O Hf Tb Pr Tb Tb O O Tb Tb O O Pr O O O O O Tb O O O", "tags": "11100011111001000110111001011001110001011000001100101011000001110010000121212211121221122211111221212111221211112122221122111122221211222222112111111111111111111111", "positions_angstrom": [[2.359, 4.902, 11.899], [3.849, 4.366, 11.746], [6.489, 7.25, 9.448], [1.159, 3.825, 6.288], [6.919, 7.622, 6.304], [6.469, 1.469, 6.525], [9.666, 4.502, 10.288], [7.964, 4.512, 10.559], [10.103, 7.76, 12.296], [9.966, 2.467, 12.525], [5.496, 1.134, 13.55], [8.874, 3.632, 6.613], [10.361, 4.846, 8.789], [3.9, 9.835, 14.417], [3.841, 4.795, 6.092], [1.033, 4.197, 7.875], [7.846, 0.888, 7.202], [7.161, 1.396, 10.131], [4.793, 9.841, 10.227], [4.77, 3.497, 5.693], [6.548, 5.045, 13.133], [7.866, 0.967, 11.531], [1.598, 8.908, 13.577], [8.081, 8.376, 7.187], [1.217, 0.791, 8.525], [7.87, 4.662, 12.186], [1.856, 8.238, 7.705], [2.599, 8.89, 14.856], [0.588, 10.404, 9.757], [8.982, 2.022, 6.907], [10.392, 9.069, 9.157], [5.184, 5.263, 12.237], [4.249, 9.943, 11.764], [6.338, 9.212, 13.332], [2.26, 1.358, 7.422], [3.602, 4.779, 7.691], [3.718, 9.927, 8.915], [9.468, 1.113, 11.89], [2.317, 4.683, 5.499], [7.361, 3.063, 10.12], [4.914, 2.588, 13.907], [7.567, 8.204, 8.747], [1.594, 2.268, 6.273], [10.159, 4.002, 5.662], [4.715, 6.122, 5.77], [6.066, 3.047, 6.576], [5.588, 8.364, 10.254], [5.672, 0.731, 10.11], [0.318, 7.854, 8.181], [0.245, 6.421, 8.954], [1.314, 9.732, 11.086], [8.157, 9.908, 6.646], [4.309, 2.696, 15.389], [4.162, 3.597, 8.633], [9.838, 10.251, 12.781], [5.015, 10.092, 13.226], [7.372, 3.883, 6.052], [3.384, 2.216, 8.234], [7.768, 0.681, 8.788], [3.17, 9.232, 7.539], [5.41, 7.195, 6.78], [4.138, 3.97, 10.184], [7.254, 5.939, 10.109], [0.519, 9.083, 12.397], [5.585, 6.609, 8.295], [2.811, 0.039, 6.646], [3.98, 3.028, 12.677], [9.612, 7.793, 7.06], [8.996, 4.578, 7.936], [4.389, 8.449, 6.848], [5.712, 3.369, 8.148], [10.092, 0.987, 10.388], [4.256, 0.053, 24.072], [9.746, 0.159, 18.554], [5.728, 0.054, 22.687], [3.227, 0.077, 20.356], [2.964, 8.811, 24.444], [8.248, 7.052, 22.493], [4.58, 0.097, 18.654], [4.384, 8.85, 20.55], [0.564, 1.9, 19.026], [8.252, 3.553, 22.494], [7.174, 6.9, 18.826], [4.256, 3.554, 24.075], [6.84, 5.306, 22.978], [1.88, 8.828, 20.758], [0.635, 5.356, 19.167], [5.723, 7.055, 22.685], [0.157, 1.803, 24.495], [0.157, 8.805, 24.497], [5.885, 1.761, 19.118], [7.086, 5.271, 20.828], [8.49, 3.603, 20.334], [7.114, 1.842, 20.793], [1.845, 5.401, 20.84], [3.003, 0.054, 22.486], [5.404, 8.802, 24.5], [9.628, 1.853, 20.507], [9.508, 3.553, 24.075], [6.436, 8.724, 17.104], [1.59, 5.308, 22.973], [1.895, 3.544, 19.004], [8.429, 4.606, 16.305], [9.618, 8.834, 20.517], [1.593, 1.806, 22.972], [0.472, 7.057, 22.682], [7.115, 3.616, 18.8], [6.843, 1.804, 22.98], [4.587, 7.058, 18.758], [9.877, 6.974, 18.711], [5.855, 8.772, 19.081], [8.549, 7.058, 20.35], [5.728, 3.555, 22.688], [9.628, 5.296, 20.629], [1.592, 8.806, 22.97], [0.477, 0.055, 22.681], [0.155, 5.305, 24.498], [5.402, 5.305, 24.501], [9.875, 3.675, 18.664], [3.282, 3.492, 20.401], [9.506, 7.054, 24.074], [8.254, 0.048, 22.494], [5.58, 5.475, 16.982], [1.942, 0.302, 18.758], [6.428, 1.58, 17.069], [8.577, 0.059, 20.386], [3.001, 3.556, 22.491], [9.511, 0.052, 24.074], [8.214, 5.306, 24.448], [8.217, 1.806, 24.449], [10.391, 3.952, 16.36], [2.961, 5.31, 24.444], [4.348, 5.286, 20.568], [1.838, 1.776, 20.838], [6.842, 8.804, 22.978], [2.996, 7.063, 22.488], [0.476, 3.556, 22.682], [2.964, 1.807, 24.443], [4.253, 7.056, 24.073], [5.405, 1.804, 24.5], [3.249, 7.114, 20.402], [0.771, 2.16, 16.899], [8.214, 8.803, 24.451], [5.804, 5.277, 19.168], [6.46, 3.589, 16.396], [3.032, 1.052, 16.727], [7.483, 6.785, 16.502], [8.179, 8.171, 13.411], [8.582, 8.385, 15.466], [3.074, 7.432, 15.338], [3.264, 6.212, 16.994], [0.322, 4.438, 12.518], [1.967, 9.689, 16.123], [4.402, 1.765, 20.601], [7.936, 10.329, 16.712], [7.089, 8.702, 20.786], [7.146, 10.485, 18.979], [1.164, 5.247, 17.106], [6.223, 3.669, 14.023], [0.375, 4.344, 14.553], [0.619, 8.849, 18.89], [4.637, 3.468, 18.707], [2.047, 7.001, 18.754], [7.042, 6.266, 14.059]]}, "structure_after_r2SCAN": {"cell_angstrom": [10.5, 10.5, 30.0], "elements": "O Si Si Si O O O Si O O O Si Si O Si O Si Si Si O Si O O Si O O O Si Si O O O O O Si O O Si O O Si O O O O Si O O Si O O O O Si O Si O O O Si Si O O Si O O O O O O O O Hf O O Hf O O O O Hf O O Hf Hf O Hf O O O Hf O Hf O O O O O Hf O Hf O O O Hf O O Hf O O Hf Hf O O Hf O O O O Hf Hf O O O O Hf O Hf O O Hf O O O Hf O O O Hf O Hf O O Hf Tb Pr Tb Tb O O Tb Tb O O Pr O O O O O Tb O O O", "tags": "11100011111001000110111001011001110001011000001100101011000001110010000121212211121221122211111221212111221211112122221122111122221211222222112111111111111111111111", "positions_angstrom": [[2.305, 5.149, 11.628], [3.768, 4.53, 11.656], [6.486, 7.252, 9.447], [1.159, 3.825, 6.288], [6.919, 7.622, 6.304], [6.469, 1.469, 6.525], [9.644, 4.496, 10.259], [7.949, 4.501, 10.521], [10.05, 7.807, 12.181], [9.928, 2.547, 12.454], [5.249, 1.279, 13.364], [8.874, 3.632, 6.613], [10.361, 4.846, 8.789], [3.77, 9.92, 14.389], [3.841, 4.795, 6.092], [1.033, 4.197, 7.875], [7.846, 0.888, 7.202], [7.15, 1.393, 10.126], [4.774, 9.838, 10.227], [4.77, 3.497, 5.693], [6.47, 5.128, 13.015], [7.862, 0.973, 11.521], [1.532, 8.897, 13.543], [8.081, 8.376, 7.187], [1.217, 0.791, 8.525], [7.803, 4.668, 12.13], [1.856, 8.238, 7.705], [2.563, 8.805, 14.788], [0.577, 10.416, 9.749], [8.982, 2.022, 6.907], [10.392, 9.069, 9.157], [5.126, 5.397, 12.105], [4.16, 9.933, 11.726], [6.25, 9.387, 13.333], [2.26, 1.358, 7.422], [3.602, 4.779, 7.691], [3.718, 9.927, 8.915], [9.467, 1.166, 11.855], [2.317, 4.683, 5.499], [7.354, 3.053, 10.083], [4.735, 2.729, 13.828], [7.567, 8.204, 8.747], [1.594, 2.268, 6.273], [10.159, 4.002, 5.662], [4.715, 6.122, 5.77], [6.066, 3.047, 6.576], [5.591, 8.371, 10.253], [5.665, 0.719, 10.116], [0.318, 7.854, 8.181], [0.245, 6.421, 8.954], [1.312, 9.76, 11.065], [8.157, 9.908, 6.646], [4.223, 2.775, 15.335], [4.162, 3.597, 8.633], [9.85, 10.308, 12.732], [4.892, 10.194, 13.188], [7.372, 3.883, 6.052], [3.384, 2.216, 8.234], [7.768, 0.681, 8.788], [3.17, 9.232, 7.539], [5.41, 7.195, 6.78], [4.141, 3.945, 10.175], [7.266, 5.939, 10.065], [0.484, 9.107, 12.349], [5.585, 6.609, 8.295], [2.811, 0.039, 6.646], [3.733, 3.276, 12.698], [9.612, 7.793, 7.06], [8.996, 4.578, 7.936], [4.389, 8.449, 6.848], [5.712, 3.369, 8.148], [10.079, 1.011, 10.351], [4.314, 0.099, 23.784], [9.763, 0.214, 18.227], [5.786, 0.1, 22.399], [3.274, 0.104, 20.085], [3.021, 8.856, 24.156], [8.306, 7.098, 22.204], [4.599, 0.145, 18.343], [4.444, 8.9, 20.277], [0.629, 1.938, 18.779], [8.31, 3.599, 22.206], [7.199, 6.954, 18.613], [4.314, 3.599, 23.786], [6.898, 5.352, 22.69], [1.931, 8.864, 20.437], [0.677, 5.402, 18.885], [5.781, 7.1, 22.396], [0.215, 1.849, 24.207], [0.214, 8.85, 24.209], [5.928, 1.799, 18.854], [7.144, 5.29, 20.55], [8.542, 3.635, 20.055], [7.169, 1.906, 20.504], [1.888, 5.456, 20.555], [3.061, 0.1, 22.198], [5.462, 8.848, 24.212], [9.684, 1.88, 20.231], [9.566, 3.599, 23.787], [6.511, 8.732, 16.877], [1.648, 5.354, 22.685], [1.941, 3.6, 18.734], [8.556, 4.598, 15.979], [9.693, 8.87, 20.158], [1.651, 1.851, 22.683], [0.53, 7.102, 22.394], [7.178, 3.652, 18.507], [6.901, 1.849, 22.692], [4.624, 7.091, 18.494], [9.862, 6.988, 18.34], [5.91, 8.794, 18.822], [8.618, 7.113, 20.076], [5.786, 3.6, 22.399], [9.68, 5.343, 20.334], [1.65, 8.852, 22.682], [0.535, 0.101, 22.393], [0.212, 5.351, 24.209], [5.459, 5.351, 24.212], [9.928, 3.694, 18.373], [3.335, 3.536, 20.123], [9.564, 7.1, 23.786], [8.312, 0.093, 22.206], [5.695, 5.523, 16.761], [1.974, 0.348, 18.508], [6.492, 1.592, 16.798], [8.638, 0.084, 20.108], [3.059, 3.602, 22.202], [9.569, 0.097, 23.785], [8.272, 5.352, 24.16], [8.275, 1.852, 24.161], [10.502, 3.914, 16.143], [3.019, 5.356, 24.156], [4.39, 5.336, 20.311], [1.894, 1.826, 20.554], [6.899, 8.85, 22.689], [3.054, 7.109, 22.2], [0.533, 3.602, 22.394], [3.022, 1.852, 24.155], [4.311, 7.102, 23.784], [5.462, 1.849, 24.212], [3.278, 7.163, 20.121], [0.875, 2.127, 16.646], [8.272, 8.849, 24.162], [5.849, 5.316, 18.93], [6.573, 3.63, 16.183], [3.066, 0.966, 16.5], [7.657, 6.818, 16.366], [8.08, 8.257, 13.242], [8.672, 8.434, 15.231], [3.164, 7.351, 15.05], [3.351, 6.136, 16.748], [0.347, 4.56, 12.414], [1.942, 9.432, 16.148], [4.452, 1.793, 20.317], [8.014, 10.372, 16.526], [7.166, 8.749, 20.516], [7.164, 10.525, 18.746], [1.211, 5.269, 16.845], [6.081, 3.761, 13.871], [0.655, 4.283, 14.382], [0.709, 8.874, 18.473], [4.695, 3.522, 18.458], [2.086, 7.002, 18.461], [6.988, 6.356, 13.907]]}, "notes_on_the_results": {"known_limit": "Where our DFT code holds a lanthanide's 4f shell in the core, it uses pslibrary's PAW files with an added f projector. That projector was set by agreement with VASP, so a repeat in VASP isn't wholly independent. "}, "run_times": ["melt and quench of 2 cells with the learned potential PET-MAD, 64 runs (164 atoms): 2,642 to 5,636 s each on 4 vCPUs (AMD EPYC, Intel Xeon).", "r²SCAN relaxation in our DFT code, 128 runs (164 atoms): 145 to 1,518 s each on 16 vCPUs (AMD EPYC, Intel Xeon).", "HSE06 single point in our DFT code, 4 runs (164 atoms): 459 to 726 s each on 16 vCPUs (AMD EPYC)."]}